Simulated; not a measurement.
{"formula": "Sr2AlNbO6", "space_group": "Fm-3m", "property": "relaxed structure and ground state", "method": {"name": "PBE", "program": "dft", "in_general": "The crystal is relaxed with density functional theory in a plane-wave PAW code, using PBE, a GGA functional, with spin. DFT starts from a learned potential's guess (PET-MAD or PET-OMat) where that lies near the starting structure, and from the starting structure too where the guess goes far. A few collinear magnetic orders are tried wherever a moment survives, and the relaxation keeps the starting symmetry unless such an order lowers it. All this is at 0 K, for perfectly ordered crystals, without zero-point energy, spin–orbit coupling, a Hubbard U or long-range dispersion forces."}, "structure": {"cell": {"a": 7.849}, "sites": [["Sr", "8c", 0.25, 0.25, 0.25], ["Al", "4a", 0, 0, 0], ["Nb", "4b", 0.5, 0.5, 0.5], ["O", "24e", 0.2459, 0, 0]], "relaxed_in": "PBE", "starting_structure": "a calculated one from the Materials Cloud three-dimensional crystals database, as copied in the data set Massive Atomic Diversity", "before_relaxation": {"space_group": "Fm-3m", "cell": {"a": 7.768}, "sites": [["Sr", "8c", 0.25, 0.25, 0.25], ["Al", "4a", 0, 0, 0], ["Nb", "4b", 0.5, 0.5, 0.5], ["O", "24e", 0.2455, 0, 0]]}}, "values": {"volume_Å3_per_atom": 12.09, "density_g_per_cm3": 5.37, "formation_energy_eV_per_atom": -2.987, "band_gap_eV": 3.03, "least_direct_gap_eV": 3.03, "magnetic_order": "none"}, "notes_on_the_results": {"notes": ["Relaxed Sr₂AlNbO₆: space group Fm-3m, 10 atoms in the primitive cell, 12.09 Å³ per atom, 5.37 g/cm³", "Neighbours: Sr has 12 O at 2.78 Å [SrO₁₂ cuboctahedron]. Al has 6 O at 1.93 Å [AlO₆ octahedron]. Nb has 6 O at 1.99 Å [NbO₆ octahedron]. O has 1 Al at 1.93 Å, 1 Nb at 1.99 Å (Al–O–Nb 180°) and 4 Sr at 2.78 Å. The shortest Sr–Al distance is 3.40 Å, Sr–Nb 3.40 Å, Sr–Sr 3.92 Å and Al–Nb 3.92 Å.", "Formation energy: −2.987 eV per atom, from fcc Sr (space group Fm-3m), fcc Al (space group Fm-3m), bcc Nb (space group Im-3m) and O₂ molecules.", "Magnetism: no moments survive from a start with parallel spins.", "Band gap (PBE): 3.03 eV, direct, at Γ."]}, "run_times": {"this_calculation": ["PBE single point, 2 runs (10 atoms): 3 s (4×4×4 k-mesh, spin-polarised) and 3 s (7×7×7 k-mesh) on 4 vCPUs (AMD EPYC).", "PBE relaxation (10 atoms, 4×4×4 k-mesh, 6 steps): 4 s on 4 vCPUs (AMD EPYC).", "PBE single point with band energies, 2 runs (10 atoms, 4×4×4 k-mesh): 2 s (bands at 2 k-points) and 4 s (bands at 32 k-points) on 4 vCPUs (AMD EPYC).", "Together these used 64 vCPU-seconds."]}}